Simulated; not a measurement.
{"material": "amorphous Ta₀.₇Lu₀.₃O₂.₂ on 4H-SiC", "family": "amorphous insulators on GaN and silicon carbide", "design": {"channel": "4H-SiC", "host": "Ta", "guest": "Lu", "share": 0.3, "nitrogen": 0}, "what": "one periodic stack of amorphous Ta₀.₇Lu₀.₃O₂.₂ and 4H-SiC(0001), with two interfaces", "formula": "Lu9Ta21C120H24O78Si120", "method": "Quenched from the melt with the learned potential PET-MAD, and partly relaxed in r²SCAN with the channel's inner planes held. The barriers use this stack's line-up, HSE06 edges for the channel, and dielectric-dependent PBE0 edges for the vibrating glass. The channel is two mirrored halves, whose backs are capped with hydrogen and face each other across a gap.", "check_against_measurements": {"summary": "Barriers for holes were compared with 18 photoemission values from three groups, mostly of simple oxides on GaN. A change of insulator within one group's values was 0.63 eV off, against 1.03 eV for predicting no change, but among the metal oxides alone it was hardly better than predicting no change. Barriers for electrons failed the same check (1.6 eV off, no better than no change), and oxynitrides, the interface's own dipole and the other properties are unchecked.", "properties": {"barrier for holes": {"bar": "missed, with an error in a change of 0.63 eV, where 0.5 was allowed and predicting no change gives 1.03", "least_change_taken_as_resolved": "0.65 eV"}}, "failed": {"barrier for electrons": "an error in a change of 1.63 eV, against a bar of 0.50 and 1.60 for predicting no change"}}, "known_limit": "Against 12 measured cases on GaN and SiC, ten of this method's conduction edges were within about 0.8 eV, as often high as low. MgO's was about 3 eV too low, and that of an oxide of Al and Ti 1.5 eV too high. So a change in the barrier for electrons between insulators was no better than predicting none.", "caveats": ["By our own rule, a cell is partly crystallised if its cations' strongest Bragg peak is over half a perfect crystal's. Glassy ones have 0.15 to 0.4 of it, and some lie between.", "The hybrid's gaps of these glasses can miss those of real films by about 2 eV either way. Silica's is 9.9 eV against a measured 8.9 (Afanas'ev and Stesmans, 2000), and MgO's barriers on GaN are 2.3 eV for holes and 0.1 for electrons, against a measured 1.2 and 2.8 (Supardan and colleagues, 2019)."], "quench_ps": 13.8, "partly_crystallised": false, "strongest_bragg_peak_of_the_cations": 0.329, "barriers_ev": {"electrons": 0.494, "holes": 2.025}, "r2scan_gap_at_one_k_point_ev": 2.39, "largest_force_left_ev_angstrom": 0.411, "structure_from_learned_potential": {"lattice_angstrom": [[9.228, 5.328, 0.0], [-9.228, 5.328, 0.0], [0.0, 0.0, 46.438]], "sites_fractional": [["Si", 0.0028, 0.5049, 0.5898], ["Si", 0.1706, 0.8402, 0.5905], ["Si", 0.0, 0.007, 0.591], ["Si", 0.1693, 0.3361, 0.5895], ["Si", 0.333, 0.6685, 0.5894], ["Si", 0.3355, 0.1727, 0.5874], ["Si", 0.4994, 0.498, 0.5906], ["Si", 0.662, 0.8293, 0.5917], ["Si", 0.5022, 0.0036, 0.5917], ["Si", 0.6695, 0.3381, 0.5909], ["Si", 0.8392, 0.6723, 0.5899], ["Si", 0.8309, 0.1689, 0.5898], ["C", 0.1681, 0.6714, 0.5765], ["C", 0.3367, 0.0043, 0.5768], ["C", 0.1658, 0.1694, 0.5758], ["C", 0.3351, 0.5018, 0.5764], ["C", 0.5003, 0.8352, 0.5773], ["C", 0.5039, 0.3375, 0.5758], ["C", 0.6665, 0.6664, 0.5776], ["C", 0.8291, 0.9988, 0.5777], ["C", 0.6665, 0.1697, 0.5769], ["C", 0.8365, 0.5035, 0.5763], ["C", 0.0041, 0.8414, 0.5772], ["C", 0.0013, 0.3355, 0.577], ["Si", 0.1666, 0.6676, 0.5359], ["Si", 0.334, 0.0004, 0.536], ["Si", 0.1659, 0.1668, 0.5355], ["Si", 0.3337, 0.5001, 0.5358], ["Si", 0.5004, 0.8339, 0.5363], ["Si", 0.5013, 0.3346, 0.5356], ["Si", 0.6662, 0.6665, 0.5364], ["Si", 0.832, 0.9991, 0.5364], ["Si", 0.6664, 0.1671, 0.5362], ["Si", 0.8338, 0.5003, 0.536], ["Si", 0.001, 0.8351, 0.5363], ["Si", 0.0, 0.3337, 0.536], ["C", 0.1667, 0.5, 0.5225], ["C", 0.3333, 0.8333, 0.5225], ["C", 0.1667, 1.0, 0.5225], ["C", 0.3333, 0.3333, 0.5225], ["C", 0.5, 0.6667, 0.5225], ["C", 0.5, 0.1667, 0.5225], ["C", 0.6667, 0.5, 0.5225], ["C", 0.8333, 0.8333, 0.5225], ["C", 0.6667, 1.0, 0.5225], ["C", 0.8333, 0.3333, 0.5225], ["C", 0.0, 0.6667, 0.5225], ["C", 0.0, 0.1667, 0.5225], ["Si", 0.1667, 0.5, 0.4817], ["Si", 0.3333, 0.8333, 0.4817], ["Si", 0.1667, 1.0, 0.4817], ["Si", 0.3333, 0.3333, 0.4817], ["Si", 0.5, 0.6667, 0.4817], ["Si", 0.5, 0.1667, 0.4817], ["Si", 0.6667, 0.5, 0.4817], ["Si", 0.8333, 0.8333, 0.4817], ["Si", 0.6667, 1.0, 0.4817], ["Si", 0.8333, 0.3333, 0.4817], ["Si", 0.0, 0.6667, 0.4817], ["Si", 0.0, 0.1667, 0.4817], ["C", 0.1667, 0.6667, 0.4681], ["C", 0.3333, 0.0, 0.4681], ["C", 0.1667, 0.1667, 0.4681], ["C", 0.3333, 0.5, 0.4681], ["C", 0.5, 0.8333, 0.4681], ["C", 0.5, 0.3333, 0.4681], ["C", 0.6667, 0.6667, 0.4681], ["C", 0.8333, 0.0, 0.4681], ["C", 0.6667, 0.1667, 0.4681], ["C", 0.8333, 0.5, 0.4681], ["C", 0.0, 0.8333, 0.4681], ["C", 0.0, 0.3333, 0.4681], ["Si", 0.1667, 0.6667, 0.4275], ["Si", 0.3333, 0.0, 0.4275], ["Si", 0.1667, 0.1667, 0.4275], ["Si", 0.3333, 0.5, 0.4275], ["Si", 0.5, 0.8333, 0.4275], ["Si", 0.5, 0.3333, 0.4275], ["Si", 0.6667, 0.6667, 0.4275], ["Si", 0.8333, 0.0, 0.4275], ["Si", 0.6667, 0.1667, 0.4275], ["Si", 0.8333, 0.5, 0.4275], ["Si", 0.0, 0.8333, 0.4275], ["Si", 0.0, 0.3333, 0.4275], ["C", 1.0, 0.5, 0.414], ["C", 0.1667, 0.8333, 0.414], ["C", 0.0, 0.0, 0.414], ["C", 0.1667, 0.3333, 0.414], ["C", 0.3333, 0.6667, 0.414], ["C", 0.3333, 0.1667, 0.414], ["C", 0.5, 0.5, 0.414], ["C", 0.6667, 0.8333, 0.414], ["C", 0.5, 1.0, 0.414], ["C", 0.6667, 0.3333, 0.414], ["C", 0.8333, 0.6667, 0.414], ["C", 0.8333, 0.1667, 0.414], ["Si", 1.0, 0.5, 0.3732], ["Si", 0.1667, 0.8333, 0.3732], ["Si", 0.0, 0.0, 0.3732], ["Si", 0.1667, 0.3333, 0.3732], ["Si", 0.3333, 0.6667, 0.3732], ["Si", 0.3333, 0.1667, 0.3732], ["Si", 0.5, 0.5, 0.3732], ["Si", 0.6667, 0.8333, 0.3732], ["Si", 0.5, 1.0, 0.3732], ["Si", 0.6667, 0.3333, 0.3732], ["Si", 0.8333, 0.6667, 0.3732], ["Si", 0.8333, 0.1667, 0.3732], ["C", 0.1667, 0.6667, 0.3597], ["C", 0.3333, 0.0, 0.3597], ["C", 0.1667, 0.1667, 0.3597], ["C", 0.3333, 0.5, 0.3597], ["C", 0.5, 0.8333, 0.3597], ["C", 0.5, 0.3333, 0.3597], ["C", 0.6667, 0.6667, 0.3597], ["C", 0.8333, 0.0, 0.3597], ["C", 0.6667, 0.1667, 0.3597], ["C", 0.8333, 0.5, 0.3597], ["C", 0.0, 0.8333, 0.3597], ["C", 0.0, 0.3333, 0.3597], ["H", 0.1667, 0.6667, 0.3366], ["H", 0.3333, 0.0, 0.3366], ["H", 0.1667, 0.1667, 0.3366], ["H", 0.3333, 0.5, 0.3366], ["H", 0.5, 0.8333, 0.3366], ["H", 0.5, 0.3333, 0.3366], ["H", 0.6667, 0.6667, 0.3366], ["H", 0.8333, 0.0, 0.3366], ["H", 0.6667, 0.1667, 0.3366], ["H", 0.8333, 0.5, 0.3366], ["H", 0.0, 0.8333, 0.3366], ["H", 0.0, 0.3333, 0.3366], ["Si", 0.0009, 0.5057, 0.9996], ["Si", 0.1696, 0.837, 1.0], ["Si", 0.0001, 0.0058, 0.9998], ["Si", 0.1669, 0.3354, 0.0008], ["Si", 0.3325, 0.6678, 0.999], ["Si", 0.3324, 0.1702, 0.0012], ["Si", 0.4962, 0.5064, 0.0004], ["Si", 0.6699, 0.8395, 0.9999], ["Si", 0.4996, 0.0051, 0.0006], ["Si", 0.6647, 0.3343, 0.9999], ["Si", 0.8297, 0.6653, 0.9997], ["Si", 0.8316, 0.1682, 0.9986], ["C", 0.1679, 0.6702, 0.0133], ["C", 0.3327, 0.0033, 0.0142], ["C", 0.166, 0.1686, 0.0142], ["C", 0.3303, 0.5032, 0.0143], ["C", 0.4996, 0.8354, 0.0123], ["C", 0.4989, 0.3384, 0.0131], ["C", 0.6666, 0.6704, 0.0133], ["C", 0.8346, 0.0046, 0.0137], ["C", 0.6671, 0.1687, 0.0138], ["C", 0.8331, 0.5017, 0.0133], ["C", 0.9993, 0.8353, 0.0118], ["C", 0.9986, 0.3363, 0.0123], ["Si", 0.1671, 0.6672, 0.0541], ["Si", 0.3331, 0.0004, 0.0545], ["Si", 0.1664, 0.1668, 0.0545], ["Si", 0.3327, 0.5007, 0.0545], ["Si", 0.4999, 0.8335, 0.0538], ["Si", 0.4998, 0.3343, 0.0541], ["Si", 0.6668, 0.6673, 0.0541], ["Si", 0.8336, 0.001, 0.0542], ["Si", 0.6671, 0.1669, 0.0541], ["Si", 0.8334, 0.5002, 0.0541], ["Si", 0.9998, 0.8336, 0.0536], ["Si", 0.9994, 0.3338, 0.0537], ["C", 0.1667, 0.5, 0.0677], ["C", 0.3333, 0.8333, 0.0677], ["C", 0.1667, 1.0, 0.0677], ["C", 0.3333, 0.3333, 0.0677], ["C", 0.5, 0.6667, 0.0677], ["C", 0.5, 0.1667, 0.0677], ["C", 0.6667, 0.5, 0.0677], ["C", 0.8333, 0.8333, 0.0677], ["C", 0.6667, 1.0, 0.0677], ["C", 0.8333, 0.3333, 0.0677], ["C", 0.0, 0.6667, 0.0677], ["C", 0.0, 0.1667, 0.0677], ["Si", 0.1667, 0.5, 0.1084], ["Si", 0.3333, 0.8333, 0.1084], ["Si", 0.1667, 1.0, 0.1084], ["Si", 0.3333, 0.3333, 0.1084], ["Si", 0.5, 0.6667, 0.1084], ["Si", 0.5, 0.1667, 0.1084], ["Si", 0.6667, 0.5, 0.1084], ["Si", 0.8333, 0.8333, 0.1084], ["Si", 0.6667, 1.0, 0.1084], ["Si", 0.8333, 0.3333, 0.1084], ["Si", 0.0, 0.6667, 0.1084], ["Si", 0.0, 0.1667, 0.1084], ["C", 0.1667, 0.6667, 0.122], ["C", 0.3333, 0.0, 0.122], ["C", 0.1667, 0.1667, 0.122], ["C", 0.3333, 0.5, 0.122], ["C", 0.5, 0.8333, 0.122], ["C", 0.5, 0.3333, 0.122], ["C", 0.6667, 0.6667, 0.122], ["C", 0.8333, 0.0, 0.122], ["C", 0.6667, 0.1667, 0.122], ["C", 0.8333, 0.5, 0.122], ["C", 0.0, 0.8333, 0.122], ["C", 0.0, 0.3333, 0.122], ["Si", 0.1667, 0.6667, 0.1627], ["Si", 0.3333, 0.0, 0.1627], ["Si", 0.1667, 0.1667, 0.1627], ["Si", 0.3333, 0.5, 0.1627], ["Si", 0.5, 0.8333, 0.1627], ["Si", 0.5, 0.3333, 0.1627], ["Si", 0.6667, 0.6667, 0.1627], ["Si", 0.8333, 0.0, 0.1627], ["Si", 0.6667, 0.1667, 0.1627], ["Si", 0.8333, 0.5, 0.1627], ["Si", 0.0, 0.8333, 0.1627], ["Si", 0.0, 0.3333, 0.1627], ["C", 1.0, 0.5, 0.1761], ["C", 0.1667, 0.8333, 0.1761], ["C", 0.0, 0.0, 0.1761], ["C", 0.1667, 0.3333, 0.1761], ["C", 0.3333, 0.6667, 0.1761], ["C", 0.3333, 0.1667, 0.1761], ["C", 0.5, 0.5, 0.1761], ["C", 0.6667, 0.8333, 0.1761], ["C", 0.5, 1.0, 0.1761], ["C", 0.6667, 0.3333, 0.1761], ["C", 0.8333, 0.6667, 0.1761], ["C", 0.8333, 0.1667, 0.1761], ["Si", 1.0, 0.5, 0.2169], ["Si", 0.1667, 0.8333, 0.2169], ["Si", 0.0, 0.0, 0.2169], ["Si", 0.1667, 0.3333, 0.2169], ["Si", 0.3333, 0.6667, 0.2169], ["Si", 0.3333, 0.1667, 0.2169], ["Si", 0.5, 0.5, 0.2169], ["Si", 0.6667, 0.8333, 0.2169], ["Si", 0.5, 1.0, 0.2169], ["Si", 0.6667, 0.3333, 0.2169], ["Si", 0.8333, 0.6667, 0.2169], ["Si", 0.8333, 0.1667, 0.2169], ["C", 0.1667, 0.6667, 0.2305], ["C", 0.3333, 0.0, 0.2305], ["C", 0.1667, 0.1667, 0.2305], ["C", 0.3333, 0.5, 0.2305], ["C", 0.5, 0.8333, 0.2305], ["C", 0.5, 0.3333, 0.2305], ["C", 0.6667, 0.6667, 0.2305], ["C", 0.8333, 0.0, 0.2305], ["C", 0.6667, 0.1667, 0.2305], ["C", 0.8333, 0.5, 0.2305], ["C", 0.0, 0.8333, 0.2305], ["C", 0.0, 0.3333, 0.2305], ["H", 0.1667, 0.6667, 0.2535], ["H", 0.3333, 0.0, 0.2535], ["H", 0.1667, 0.1667, 0.2535], ["H", 0.3333, 0.5, 0.2535], ["H", 0.5, 0.8333, 0.2535], ["H", 0.5, 0.3333, 0.2535], ["H", 0.6667, 0.6667, 0.2535], ["H", 0.8333, 0.0, 0.2535], ["H", 0.6667, 0.1667, 0.2535], ["H", 0.8333, 0.5, 0.2535], ["H", 0.0, 0.8333, 0.2535], ["H", 0.0, 0.3333, 0.2535], ["O", 0.0154, 0.5289, 0.9641], ["O", 0.5791, 0.7896, 0.6883], ["O", 0.4816, 0.5273, 0.9662], ["O", 0.1682, 0.6744, 0.6722], ["O", 0.2029, 0.0064, 0.8601], ["O", 0.3784, 0.1238, 0.7307], ["O", 0.3234, 0.6594, 0.9631], ["Ta", 0.7793, 0.1342, 0.7606], ["Lu", 0.9691, 0.5958, 0.8113], ["O", 0.6763, 0.3502, 0.6255], ["Ta", 0.3281, 0.0011, 0.8304], ["O", 0.4872, 0.7229, 0.9085], ["Ta", 0.6068, 0.7806, 0.7349], ["O", 0.0022, 0.0252, 0.9643], ["O", 0.086, 0.0322, 0.7508], ["O", 0.0011, 0.1416, 0.9169], ["O", 0.6887, 0.2334, 0.6867], ["O", 0.4845, 0.4861, 0.6267], ["O", 0.832, 0.0497, 0.6765], ["O", 0.8544, 0.681, 0.6242], ["O", 0.6129, 0.7467, 0.7746], ["Ta", 0.3762, 0.9579, 0.7491], ["O", 0.0179, 0.3582, 0.6687], ["Ta", 0.4572, 0.3761, 0.7291], ["O", 0.3197, 0.1595, 0.9654], ["O", 0.0309, 0.7085, 0.9102], ["O", 0.3458, 0.5093, 0.6678], ["O", 0.7148, 0.0369, 0.9122], ["Ta", 0.3348, 0.3025, 0.6542], ["O", 0.9159, 0.5957, 0.8553], ["Ta", 0.5572, 0.66, 0.6585], ["O", 0.4564, 0.3478, 0.6876], ["O", 0.653, 0.3948, 0.7387], ["O", 0.8258, 0.1602, 0.9632], ["O", 0.4244, 0.9294, 0.852], ["O", 0.1742, 0.3398, 0.6256], ["O", 0.2115, 0.0546, 0.9188], ["Ta", 0.4019, 0.5611, 0.9313], ["O", 0.6405, 0.8043, 0.6277], ["Lu", 0.9742, 0.7368, 0.7263], ["Lu", 0.6134, 0.3202, 0.7935], ["O", 0.1852, 0.8526, 0.6257], ["O", 0.8322, 0.1695, 0.6253], ["O", 0.1216, 0.2999, 0.7837], ["O", 0.1063, 0.5088, 0.818], ["O", 0.5873, 0.5531, 0.9181], ["O", 0.2012, 0.1024, 0.8077], ["O", 0.887, 0.5372, 0.6993], ["O", 0.2049, 0.549, 0.9169], ["O", 0.3376, 0.2005, 0.6217], ["O", 0.5076, 0.0025, 0.6264], ["Ta", 0.209, 0.193, 0.773], ["O", 0.4083, 0.9268, 0.6836], ["O", 0.507, 0.1173, 0.9126], ["O", 0.7532, 0.9922, 0.7352], ["Ta", 0.7854, 0.7258, 0.7817], ["O", 0.7104, 0.5494, 0.8017], ["Lu", 0.1784, 0.0844, 0.7081], ["Ta", 0.1486, 0.6622, 0.9358], ["O", 0.3021, 0.0967, 0.668], ["O", 0.4893, 0.0181, 0.9657], ["O", 0.5061, 0.5679, 0.7281], ["O", 0.6838, 0.6081, 0.6706], ["O", 0.6057, 0.1347, 0.7627], ["O", 0.311, 0.8461, 0.918], ["O", 0.1977, 0.8263, 0.7365], ["Ta", 0.2422, 0.8966, 0.6652], ["O", 0.1874, 0.8389, 0.9643], ["O", 0.8352, 0.3479, 0.8], ["O", 0.4238, 0.3204, 0.7716], ["O", 0.792, 0.7645, 0.7376], ["O", 0.3055, 0.3648, 0.9161], ["Ta", 0.8247, 0.9819, 0.9355], ["O", 0.8495, 0.1063, 0.794], ["O", 0.9988, 0.0363, 0.6258], ["O", 0.8297, 0.8267, 0.9187], ["Lu", 0.6158, 0.0193, 0.6651], ["O", 0.0144, 0.5132, 0.6254], ["Ta", 0.1752, 0.5297, 0.653], ["O", 0.8185, 0.6504, 0.9644], ["Lu", 0.024, 0.0295, 0.8386], ["O", 0.3218, 0.6556, 0.6245], ["O", 0.2551, 0.2931, 0.7309], ["Lu", 0.7228, 0.2481, 0.9319], ["O", 0.0049, 0.2185, 0.8439], ["Ta", 0.9958, 0.3144, 0.8121], ["Ta", 0.0422, 0.7772, 0.8686], ["O", 0.1752, 0.3275, 0.9659], ["O", 0.3414, 0.9587, 0.788], ["Ta", 0.7765, 0.3579, 0.7161], ["O", 0.9395, 0.683, 0.7704], ["O", 0.8888, 0.8705, 0.8068], ["O", 0.6609, 0.3287, 0.9656], ["O", 0.8934, 0.3073, 0.7383], ["Lu", 0.8186, 0.5192, 0.6515], ["Ta", 0.1728, 0.1966, 0.9358], ["Ta", 0.7764, 0.6167, 0.9249], ["O", 0.7887, 0.4558, 0.9142], ["Lu", 0.5043, 0.9165, 0.8925], ["O", 0.9205, 0.8472, 0.8663], ["Ta", 0.3508, 0.022, 0.9379], ["Ta", 0.9718, 0.1665, 0.6522], ["O", 0.4709, 0.8461, 0.7409], ["O", 0.0812, 0.8684, 0.6887], ["O", 0.1515, 0.2107, 0.6738], ["O", 0.6885, 0.858, 0.9649], ["O", 0.1325, 0.7975, 0.8297], ["O", 0.4826, 0.1904, 0.8259]]}, "structure_after_r2scan": {"lattice_angstrom": [[9.228, 5.328, 0.0], [-9.228, 5.328, 0.0], [0.0, 0.0, 46.438]], "sites_fractional": [["Si", 0.0035, 0.5018, 0.5902], ["Si", 0.1692, 0.8356, 0.5904], ["Si", 0.9984, 0.0025, 0.5908], ["Si", 0.1689, 0.3328, 0.5891], ["Si", 0.3334, 0.6645, 0.5886], ["Si", 0.3327, 0.1682, 0.5869], ["Si", 0.4988, 0.4941, 0.5899], ["Si", 0.6622, 0.8251, 0.5917], ["Si", 0.4968, 0.9983, 0.5909], ["Si", 0.6684, 0.331, 0.5916], ["Si", 0.8369, 0.6667, 0.5907], ["Si", 0.8316, 0.166, 0.5892], ["C", 0.1677, 0.6678, 0.5764], ["C", 0.3335, 0.0006, 0.5762], ["C", 0.1639, 0.1656, 0.5755], ["C", 0.3347, 0.4982, 0.5759], ["C", 0.5003, 0.8325, 0.5773], ["C", 0.5037, 0.3328, 0.5761], ["C", 0.6664, 0.663, 0.5774], ["C", 0.8286, 0.9958, 0.5776], ["C", 0.6649, 0.1645, 0.577], ["C", 0.8349, 0.4984, 0.5771], ["C", 0.0017, 0.8362, 0.5776], ["C", 0.0011, 0.3332, 0.5769], ["Si", 0.1664, 0.6669, 0.5359], ["Si", 0.3333, 0.9997, 0.5357], ["Si", 0.1655, 0.1662, 0.5354], ["Si", 0.3337, 0.4994, 0.5356], ["Si", 0.5006, 0.8335, 0.5363], ["Si", 0.5015, 0.3338, 0.5357], ["Si", 0.6664, 0.6659, 0.5364], ["Si", 0.8318, 0.9984, 0.5364], ["Si", 0.666, 0.1663, 0.5362], ["Si", 0.8335, 0.4994, 0.5364], ["Si", 0.0005, 0.8342, 0.5365], ["Si", 0.0002, 0.3335, 0.5359], ["C", 0.1667, 0.5, 0.5225], ["C", 0.3333, 0.8333, 0.5225], ["C", 0.1667, 1.0, 0.5225], ["C", 0.3333, 0.3333, 0.5225], ["C", 0.5, 0.6667, 0.5225], ["C", 0.5, 0.1667, 0.5225], ["C", 0.6667, 0.5, 0.5225], ["C", 0.8333, 0.8333, 0.5225], ["C", 0.6667, 1.0, 0.5225], ["C", 0.8333, 0.3333, 0.5225], ["C", 0.0, 0.6667, 0.5225], ["C", 0.0, 0.1667, 0.5225], ["Si", 0.1667, 0.5, 0.4817], ["Si", 0.3333, 0.8333, 0.4817], ["Si", 0.1667, 1.0, 0.4817], ["Si", 0.3333, 0.3333, 0.4817], ["Si", 0.5, 0.6667, 0.4817], ["Si", 0.5, 0.1667, 0.4817], ["Si", 0.6667, 0.5, 0.4817], ["Si", 0.8333, 0.8333, 0.4817], ["Si", 0.6667, 1.0, 0.4817], ["Si", 0.8333, 0.3333, 0.4817], ["Si", 0.0, 0.6667, 0.4817], ["Si", 0.0, 0.1667, 0.4817], ["C", 0.1667, 0.6667, 0.4681], ["C", 0.3333, 0.0, 0.4681], ["C", 0.1667, 0.1667, 0.4681], ["C", 0.3333, 0.5, 0.4681], ["C", 0.5, 0.8333, 0.4681], ["C", 0.5, 0.3333, 0.4681], ["C", 0.6667, 0.6667, 0.4681], ["C", 0.8333, 0.0, 0.4681], ["C", 0.6667, 0.1667, 0.4681], ["C", 0.8333, 0.5, 0.4681], ["C", 0.0, 0.8333, 0.4681], ["C", 0.0, 0.3333, 0.4681], ["Si", 0.1667, 0.6667, 0.4275], ["Si", 0.3333, 0.0, 0.4275], ["Si", 0.1667, 0.1667, 0.4275], ["Si", 0.3333, 0.5, 0.4275], ["Si", 0.5, 0.8333, 0.4275], ["Si", 0.5, 0.3333, 0.4275], ["Si", 0.6667, 0.6667, 0.4275], ["Si", 0.8333, 0.0, 0.4275], ["Si", 0.6667, 0.1667, 0.4275], ["Si", 0.8333, 0.5, 0.4275], ["Si", 0.0, 0.8333, 0.4275], ["Si", 0.0, 0.3333, 0.4275], ["C", 1.0, 0.5, 0.414], ["C", 0.1667, 0.8333, 0.414], ["C", 0.0, 0.0, 0.414], ["C", 0.1667, 0.3333, 0.414], ["C", 0.3333, 0.6667, 0.414], ["C", 0.3333, 0.1667, 0.414], ["C", 0.5, 0.5, 0.414], ["C", 0.6667, 0.8333, 0.414], ["C", 0.5, 1.0, 0.414], ["C", 0.6667, 0.3333, 0.414], ["C", 0.8333, 0.6667, 0.414], ["C", 0.8333, 0.1667, 0.414], ["Si", 1.0, 0.5, 0.3732], ["Si", 0.1667, 0.8333, 0.3732], ["Si", 0.0, 0.0, 0.3732], ["Si", 0.1667, 0.3333, 0.3732], ["Si", 0.3333, 0.6667, 0.3732], ["Si", 0.3333, 0.1667, 0.3732], ["Si", 0.5, 0.5, 0.3732], ["Si", 0.6667, 0.8333, 0.3732], ["Si", 0.5, 1.0, 0.3732], ["Si", 0.6667, 0.3333, 0.3732], ["Si", 0.8333, 0.6667, 0.3732], ["Si", 0.8333, 0.1667, 0.3732], ["C", 0.1667, 0.6667, 0.3597], ["C", 0.3333, 0.0, 0.3597], ["C", 0.1667, 0.1667, 0.3597], ["C", 0.3333, 0.5, 0.3597], ["C", 0.5, 0.8333, 0.3597], ["C", 0.5, 0.3333, 0.3597], ["C", 0.6667, 0.6667, 0.3597], ["C", 0.8333, 0.0, 0.3597], ["C", 0.6667, 0.1667, 0.3597], ["C", 0.8333, 0.5, 0.3597], ["C", 0.0, 0.8333, 0.3597], ["C", 0.0, 0.3333, 0.3597], ["H", 0.1667, 0.6667, 0.3366], ["H", 0.3333, 0.0, 0.3366], ["H", 0.1667, 0.1667, 0.3366], ["H", 0.3333, 0.5, 0.3366], ["H", 0.5, 0.8333, 0.3366], ["H", 0.5, 0.3333, 0.3366], ["H", 0.6667, 0.6667, 0.3366], ["H", 0.8333, 0.0, 0.3366], ["H", 0.6667, 0.1667, 0.3366], ["H", 0.8333, 0.5, 0.3366], ["H", 0.0, 0.8333, 0.3366], ["H", 0.0, 0.3333, 0.3366], ["Si", 0.0003, 0.5023, 0.9999], ["Si", 0.1689, 0.8336, 0.0], ["Si", 0.0001, 0.0032, 0.0001], ["Si", 0.1686, 0.3336, 0.0006], ["Si", 0.3325, 0.6651, 0.9997], ["Si", 0.332, 0.1666, 0.0012], ["Si", 0.4969, 0.5035, 0.001], ["Si", 0.6703, 0.8369, 1.0], ["Si", 0.4999, 0.0031, 0.0007], ["Si", 0.6648, 0.3319, 0.9999], ["Si", 0.8294, 0.6627, 0.9996], ["Si", 0.8319, 0.1657, 0.9988], ["C", 0.1675, 0.6675, 0.0135], ["C", 0.3323, 0.0003, 0.0142], ["C", 0.1663, 0.1666, 0.0142], ["C", 0.3309, 0.5008, 0.0146], ["C", 0.5001, 0.8337, 0.0123], ["C", 0.4988, 0.3352, 0.0131], ["C", 0.667, 0.6682, 0.0135], ["C", 0.8347, 0.0022, 0.0139], ["C", 0.6674, 0.1668, 0.0138], ["C", 0.8329, 0.4995, 0.0133], ["C", 0.9992, 0.8329, 0.0117], ["C", 0.9997, 0.334, 0.0122], ["Si", 0.167, 0.6667, 0.0542], ["Si", 0.333, 0.9999, 0.0545], ["Si", 0.1664, 0.1665, 0.0545], ["Si", 0.3325, 0.5002, 0.0546], ["Si", 0.5, 0.8332, 0.0537], ["Si", 0.4997, 0.3336, 0.054], ["Si", 0.6669, 0.667, 0.0541], ["Si", 0.8335, 0.0006, 0.0542], ["Si", 0.6671, 0.1666, 0.0541], ["Si", 0.8332, 0.4997, 0.054], ["Si", 0.9997, 0.8331, 0.0536], ["Si", 0.9996, 0.3333, 0.0537], ["C", 0.1667, 0.5, 0.0677], ["C", 0.3333, 0.8333, 0.0677], ["C", 0.1667, 1.0, 0.0677], ["C", 0.3333, 0.3333, 0.0677], ["C", 0.5, 0.6667, 0.0677], ["C", 0.5, 0.1667, 0.0677], ["C", 0.6667, 0.5, 0.0677], ["C", 0.8333, 0.8333, 0.0677], ["C", 0.6667, 1.0, 0.0677], ["C", 0.8333, 0.3333, 0.0677], ["C", 0.0, 0.6667, 0.0677], ["C", 0.0, 0.1667, 0.0677], ["Si", 0.1667, 0.5, 0.1084], ["Si", 0.3333, 0.8333, 0.1084], ["Si", 0.1667, 1.0, 0.1084], ["Si", 0.3333, 0.3333, 0.1084], ["Si", 0.5, 0.6667, 0.1084], ["Si", 0.5, 0.1667, 0.1084], ["Si", 0.6667, 0.5, 0.1084], ["Si", 0.8333, 0.8333, 0.1084], ["Si", 0.6667, 1.0, 0.1084], ["Si", 0.8333, 0.3333, 0.1084], ["Si", 0.0, 0.6667, 0.1084], ["Si", 0.0, 0.1667, 0.1084], ["C", 0.1667, 0.6667, 0.122], ["C", 0.3333, 0.0, 0.122], ["C", 0.1667, 0.1667, 0.122], ["C", 0.3333, 0.5, 0.122], ["C", 0.5, 0.8333, 0.122], ["C", 0.5, 0.3333, 0.122], ["C", 0.6667, 0.6667, 0.122], ["C", 0.8333, 0.0, 0.122], ["C", 0.6667, 0.1667, 0.122], ["C", 0.8333, 0.5, 0.122], ["C", 0.0, 0.8333, 0.122], ["C", 0.0, 0.3333, 0.122], ["Si", 0.1667, 0.6667, 0.1627], ["Si", 0.3333, 0.0, 0.1627], ["Si", 0.1667, 0.1667, 0.1627], ["Si", 0.3333, 0.5, 0.1627], ["Si", 0.5, 0.8333, 0.1627], ["Si", 0.5, 0.3333, 0.1627], ["Si", 0.6667, 0.6667, 0.1627], ["Si", 0.8333, 0.0, 0.1627], ["Si", 0.6667, 0.1667, 0.1627], ["Si", 0.8333, 0.5, 0.1627], ["Si", 0.0, 0.8333, 0.1627], ["Si", 0.0, 0.3333, 0.1627], ["C", 1.0, 0.5, 0.1761], ["C", 0.1667, 0.8333, 0.1761], ["C", 0.0, 0.0, 0.1761], ["C", 0.1667, 0.3333, 0.1761], ["C", 0.3333, 0.6667, 0.1761], ["C", 0.3333, 0.1667, 0.1761], ["C", 0.5, 0.5, 0.1761], ["C", 0.6667, 0.8333, 0.1761], ["C", 0.5, 1.0, 0.1761], ["C", 0.6667, 0.3333, 0.1761], ["C", 0.8333, 0.6667, 0.1761], ["C", 0.8333, 0.1667, 0.1761], ["Si", 1.0, 0.5, 0.2169], ["Si", 0.1667, 0.8333, 0.2169], ["Si", 0.0, 0.0, 0.2169], ["Si", 0.1667, 0.3333, 0.2169], ["Si", 0.3333, 0.6667, 0.2169], ["Si", 0.3333, 0.1667, 0.2169], ["Si", 0.5, 0.5, 0.2169], ["Si", 0.6667, 0.8333, 0.2169], ["Si", 0.5, 1.0, 0.2169], ["Si", 0.6667, 0.3333, 0.2169], ["Si", 0.8333, 0.6667, 0.2169], ["Si", 0.8333, 0.1667, 0.2169], ["C", 0.1667, 0.6667, 0.2305], ["C", 0.3333, 0.0, 0.2305], ["C", 0.1667, 0.1667, 0.2305], ["C", 0.3333, 0.5, 0.2305], ["C", 0.5, 0.8333, 0.2305], ["C", 0.5, 0.3333, 0.2305], ["C", 0.6667, 0.6667, 0.2305], ["C", 0.8333, 0.0, 0.2305], ["C", 0.6667, 0.1667, 0.2305], ["C", 0.8333, 0.5, 0.2305], ["C", 0.0, 0.8333, 0.2305], ["C", 0.0, 0.3333, 0.2305], ["H", 0.1667, 0.6667, 0.2535], ["H", 0.3333, 0.0, 0.2535], ["H", 0.1667, 0.1667, 0.2535], ["H", 0.3333, 0.5, 0.2535], ["H", 0.5, 0.8333, 0.2535], ["H", 0.5, 0.3333, 0.2535], ["H", 0.6667, 0.6667, 0.2535], ["H", 0.8333, 0.0, 0.2535], ["H", 0.6667, 0.1667, 0.2535], ["H", 0.8333, 0.5, 0.2535], ["H", 0.0, 0.8333, 0.2535], ["H", 0.0, 0.3333, 0.2535], ["O", 0.0131, 0.5215, 0.9643], ["O", 0.5992, 0.7617, 0.6916], ["O", 0.4842, 0.5216, 0.9667], ["O", 0.2058, 0.6809, 0.6718], ["O", 0.1808, 0.9388, 0.8598], ["O", 0.3532, 0.075, 0.7401], ["O", 0.3223, 0.6531, 0.9637], ["Ta", 0.7743, 0.1237, 0.7621], ["Lu", 0.9647, 0.5365, 0.8072], ["O", 0.6752, 0.3274, 0.627], ["Ta", 0.3197, 0.9446, 0.8312], ["O", 0.4876, 0.7123, 0.9111], ["Ta", 0.6265, 0.771, 0.7347], ["O", 0.0032, 0.022, 0.9646], ["O", 0.0798, 0.9828, 0.7441], ["O", 0.0031, 0.1388, 0.9175], ["O", 0.7156, 0.2926, 0.6878], ["O", 0.4841, 0.4764, 0.6259], ["O", 0.8181, 0.059, 0.6747], ["O", 0.8467, 0.6653, 0.625], ["O", 0.6175, 0.7002, 0.7737], ["Ta", 0.3735, 0.9112, 0.7532], ["O", 0.0292, 0.3535, 0.6691], ["Ta", 0.4455, 0.3765, 0.7334], ["O", 0.3173, 0.1513, 0.9654], ["O", 0.0339, 0.6824, 0.9087], ["O", 0.3532, 0.5014, 0.6673], ["O", 0.7183, 0.0318, 0.9125], ["Ta", 0.344, 0.3006, 0.6537], ["O", 0.9151, 0.5237, 0.8524], ["Ta", 0.5641, 0.6528, 0.6584], ["O", 0.4305, 0.3237, 0.6931], ["O", 0.6413, 0.3964, 0.7401], ["O", 0.8263, 0.1558, 0.9634], ["O", 0.4181, 0.8806, 0.8537], ["O", 0.1736, 0.3356, 0.6253], ["O", 0.2114, 0.0471, 0.9184], ["Ta", 0.3972, 0.5473, 0.9327], ["O", 0.6445, 0.7957, 0.6275], ["Lu", 0.0099, 0.7608, 0.727], ["Lu", 0.5935, 0.2725, 0.7949], ["O", 0.1853, 0.8453, 0.6255], ["O", 0.8347, 0.1722, 0.625], ["O", 0.1019, 0.2183, 0.7851], ["O", 0.0934, 0.4407, 0.8164], ["O", 0.5856, 0.5453, 0.9188], ["O", 0.1927, 0.0289, 0.8042], ["O", 0.9133, 0.565, 0.6994], ["O", 0.2038, 0.5337, 0.918], ["O", 0.3289, 0.1922, 0.6213], ["O", 0.4869, 0.996, 0.626], ["Ta", 0.2039, 0.1296, 0.7705], ["O", 0.4576, 0.9392, 0.6813], ["O", 0.506, 0.1065, 0.9127], ["O", 0.7614, 0.9823, 0.7369], ["Ta", 0.7768, 0.6647, 0.7783], ["O", 0.7176, 0.5005, 0.8022], ["Lu", 0.2218, 0.0891, 0.7046], ["Ta", 0.1513, 0.6509, 0.9365], ["O", 0.348, 0.105, 0.666], ["O", 0.4901, 0.0151, 0.9657], ["O", 0.4746, 0.5558, 0.7303], ["O", 0.6673, 0.5704, 0.6696], ["O", 0.5916, 0.1026, 0.7644], ["O", 0.3129, 0.8347, 0.9191], ["O", 0.1994, 0.7667, 0.7416], ["Ta", 0.2893, 0.9016, 0.6618], ["O", 0.1865, 0.8319, 0.9642], ["O", 0.8249, 0.2907, 0.7976], ["O", 0.4127, 0.2922, 0.7742], ["O", 0.7936, 0.7347, 0.7355], ["O", 0.3089, 0.3543, 0.9158], ["Ta", 0.8282, 0.977, 0.9358], ["O", 0.824, 0.0564, 0.7942], ["O", 0.9926, 0.0287, 0.6258], ["O", 0.8349, 0.824, 0.9178], ["Lu", 0.6435, 0.0992, 0.6598], ["O", 0.0186, 0.5092, 0.6261], ["Ta", 0.1843, 0.5249, 0.6522], ["O", 0.8184, 0.6479, 0.9641], ["Lu", 0.0127, 0.9588, 0.8361], ["O", 0.3267, 0.6493, 0.6236], ["O", 0.2409, 0.2604, 0.7341], ["Lu", 0.7215, 0.2414, 0.9322], ["O", 0.9925, 0.1458, 0.8442], ["Ta", 0.9834, 0.2443, 0.8128], ["Ta", 0.0261, 0.7077, 0.8659], ["O", 0.1834, 0.3279, 0.9656], ["O", 0.3503, 0.8907, 0.7924], ["Ta", 0.7983, 0.399, 0.7204], ["O", 0.9152, 0.6047, 0.7622], ["O", 0.8976, 0.8128, 0.801], ["O", 0.6612, 0.3247, 0.9655], ["O", 0.8809, 0.3019, 0.7394], ["Lu", 0.8237, 0.5084, 0.6531], ["Ta", 0.1751, 0.1894, 0.936], ["Ta", 0.7741, 0.612, 0.9247], ["O", 0.7844, 0.45, 0.914], ["Lu", 0.5069, 0.9024, 0.8945], ["O", 0.8949, 0.7674, 0.8626], ["Ta", 0.3487, 0.0123, 0.9378], ["Ta", 0.9737, 0.1616, 0.6521], ["O", 0.4841, 0.8255, 0.742], ["O", 0.1383, 0.8748, 0.6884], ["O", 0.1566, 0.1924, 0.6714], ["O", 0.6911, 0.8532, 0.965], ["O", 0.1237, 0.7386, 0.8275], ["O", 0.4663, 0.1384, 0.8273]]}, "definitions": "The barrier for holes is the channel's valence edge less the insulator's, and that for electrons is the insulator's conduction edge less the channel's. By our own rule, the glass's valence edge passes over one filled level for every 20 anions, which in oxides usually puts it 0.2 to 0.7 eV under the highest, and with nitrogen can put it further. Its conduction edge passes over up to as many empty levels that are spread over fewer than ten atoms.", "run_times": ["r²SCAN and HSE06 on the channel's crystal (8 atoms): 8 s on 16 vCPUs (Intel Xeon).", "melt, quench and vibrations of the glass with PET-MAD, 6 runs (96 atoms): 981 to 3,598 s each on 4 vCPUs (AMD EPYC, Intel Xeon).", "r²SCAN relaxation of the glass in the DFT code, 6 runs (96 atoms): 207 to 634 s each on 16 vCPUs (AMD EPYC, Intel Xeon).", "levels of the glass in the DFT code, once with HSE06 and twice with dielectric-dependent PBE0, 6 runs (96 atoms): 291 to 834 s each on 16 vCPUs (AMD EPYC, Intel Xeon).", "melt and quench of the insulator on the channel with PET-MAD, 10 runs (276 atoms): 590 to 1,591 s each on 16 vCPUs (AMD EPYC, Intel Xeon).", "r²SCAN relaxation of the stack in the DFT code, 10 runs (372 atoms): 273 to 892 s each on 16 vCPUs (Intel Xeon)."]}